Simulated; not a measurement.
{"formula": "BaCaZr2O6", "space_group": "Cmmm", "property": "orbital make-up of the electronic states", "method": {"name": "r²SCAN, with Löwdin's projections of the states", "program": "our DFT code", "known_error": "In our tests on 61 crystals, our DFT code and VASP agreed within 0.05 eV on a centre and 1 point on a share nine times in ten, but another choice of orbitals often changes a share by 10 to 60% of itself, and typically moves a centre by 0.1 eV, or by 0.3 for an early metal's d and 0.7 for a metal's p."}, "notes": ["Our DFT code projects the states on free atoms' orbitals, made orthogonal by Löwdin's method, and our own script averages over energy, so counts and shares are approximate.", "A shell's centre is the mean energy of the middle 80% of its filled states, over all its element's atoms, and its marks are the means around their 10% and 90% points. Its count includes its share of the bonds, so a formally empty shell has one too.", "What a shell has below the lowest energy that is counted, as in the 2s bands of N, O and F, is left out, so its count can be short.", "Energies are from the valence-band top, and states are counted down to −12 eV, or −17 for Ba 5p. A shell may have gaps between its marks, so its centre is a mean and needn't be a level. Weight in a distant band can pull a mark far out, and the centre too.", "The shares of the highest filled and the lowest empty state are means over any states that are degenerate with them. Those within 0.3 eV can differ, since a flatter band nearby can outweigh that state.", "The rest of the states lies in shells that aren't named, such as most elements' outer s, or in no orbital, as between the atoms. Most metals' empty p shells aren't projected on, so their neighbours' counts and shares take in part of that weight.", "The empty d shells of Ba and Ca are projected on for the shares, and not for the counts.", "The d shells of Ba and Ca are wide enough to take in part of the neighbours' states, so their weight in the filled states can be too high.", "These states are calculated without spin–orbit coupling, which would split Ba 5p.", "The remaining notes are on the crystal's structure and ground state.", "The gap in r²SCAN is typically 20 to 30% too narrow, by our tests."], "caution": "The crystal's structure or ground state is in some doubt; see the notes after the results.", "values": {"filled_shells": {"Ba 5p": {"electrons_per_atom": 5.9, "centre_eV": -10.25, "lower_mark_eV": -10.5, "upper_mark_eV": -8.6}, "Zr 4d": {"electrons_per_atom": 1.8, "centre_eV": -2.78, "lower_mark_eV": -3.7, "upper_mark_eV": -1.5}, "O 2p": {"electrons_per_atom": 5.1, "centre_eV": -1.71, "lower_mark_eV": -3.3, "upper_mark_eV": -0.4}}, "shares_within_0.3_eV_of_the_valence_band_top_percent": {"O 2p": 96, "Ca 3d": 1, "Ba 5d": 1, "the rest": 2}, "shares_within_0.3_eV_of_the_conduction_band_bottom_percent": {"Zr 4d": 82, "Ba 5d": 8, "Ca 3d": 7, "O 2p": 2, "the rest": 1}, "shares_of_the_highest_filled_state_percent": {"O 2p": 99, "the rest": 1}, "shares_of_the_lowest_empty_state_percent": {"Zr 4d": 83, "Ba 5d": 13, "Ca 3d": 3, "O 2p": 1}}, "structure": {"cell": {"a": 8.157, "b": 8.289, "c": 4.185}, "sites": [["Ba", "2a", 0, 0, 0], ["Ca", "2b", 0.5, 0, 0], ["Zr", "4f", 0.25, 0.25, 0.5], ["O", "4e", 0.25, 0.25, 0], ["O", "4h", 0.3061, 0, 0.5], ["O", "4j", 0, 0.2041, 0.5]], "relaxed_in": "r²SCAN", "starting_structure": "a calculated one from the Materials Project"}, "ground_state": {"method": "r²SCAN", "program": "our DFT code", "energy_above_hull_meV_per_atom": 80, "magnetic_order": "none"}, "notes_on_the_results": {"notes": ["The highest energy at which Ba 5p holds most of the states is −9.87 eV, and the next band begins 5.80 eV above that.", "The remaining notes are on the crystal's structure and ground state.", "Another structure of this formula, one from the Materials Project in space group Imm2, lies 35 meV per atom below the crystal."]}, "run_times": {"this_property": ["Our DFT code, r²SCAN single point with density of states, 2 runs (10 atoms, 150 k-points, 1,300-point k-mesh for the density of states): 17 to 18 s each on 16 vCPUs (Intel Xeon).", "Of these, the runs added for the analysis of the shells (methods run: r²SCAN) used 4.5 vCPU-minutes.", "Of these, the runs added for the analysis of the band edges (methods run: r²SCAN) used 4.8 vCPU-minutes.", "A calculation may also rest on runs that weren't added for it."]}}